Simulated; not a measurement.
{"formula": "CrRhAl2", "space_group": "Fm-3m", "property": "magnetocrystalline anisotropy and orbital moments", "method": {"name": "r²SCAN with spin–orbit coupling, by second variation with a local stand-in for r²SCAN's exchange–correlation kernel in the spins' response", "program": "dft", "known_error": "We haven't tested its orbital moments against measurements."}, "notes": ["Orbital moments are means over a site's atoms, within atomic spheres, in second variation, and positive where parallel to the atom's spin.", "The finest k-mesh has 729 points, with 43 empty bands and a smearing of 0.1 eV.", "The remaining notes are on the crystal's structure and ground state.", "r²SCAN puts the magnetic metals Cr, Fe and Co too low in energy beside many of their compounds, so one that has been made can seem unstable, most of all where that element is among its competing phases.", "r²SCAN can give a metal moments that are too large, or that the real one lacks, and can choose the wrong order."], "values": {"anisotropy_constant_MJ_per_m3": null, "spin_magnetisation_T": 0.69, "orbital_moments_μB": {"spins along a": {"Rh": -0.002, "Al": 0.002}}}, "structure": {"cell": {"a": 6.03}, "sites": [["Cr", "4a", 0, 0, 0], ["Rh", "4b", 0.5, 0.5, 0.5], ["Al", "8c", 0.25, 0.25, 0.25]], "relaxed_in": "r²SCAN", "starting_structure": "a calculated one from the Alexandria database"}, "ground_state": {"method": "r²SCAN", "program": "dft", "energy_above_hull_meV_per_atom": 26, "magnetic_order": "ferromagnetic"}, "notes_on_the_results": {"notes": ["Spin–orbit coupling is added to the collinear state by second variation. In r²SCAN the spin moments within atomic spheres are Cr 3.08, Al −0.04 μB.", "The crystal and its order are cubic, so to second order in the coupling no direction is favoured. The fourth-order constant that is left isn't calculated. In a metal it is usually some hundredths of a MJ/m³, but can be much more where an atom has a large orbital moment."]}, "run_times": {"this_property": ["r²SCAN single point with force-theorem magnetic anisotropy (4 atoms, 9×9×9 k-mesh, spin-polarised): 17 s on 4 vCPUs (Intel Xeon)."]}}